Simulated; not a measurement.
{"formula": "PtI2Cl2", "space_group": "Cmmm", "property": "refractive index and optical absorption", "method": {"name": "r²SCAN+rVV10 by independent particles, moved to HSE06's gap, without excitons, local fields, phonons or spin–orbit coupling", "program": "dft", "known_error": "In our tests on 54 crystals with direct gaps over 1.2 eV, it missed the refractive index measured below the gap by 3% on average, while Abbe numbers were about a quarter too high, and absorption near the edge was often only half the measured."}, "notes": ["The onsets share the error of HSE06's gap. We have no test on such crystals, and in our tests on nine compounds of Pd, Pt or Ir without moments, none an oxide, fluoride or chloride, HSE06 missed the measured gap by 0.3 eV on average, either way.", "Coordinates of k are in the reciprocal axes of the conventional cell."], "caution": "Some of these results are doubtful; see the notes after them.", "values": {"refractive_index_at_long_wavelengths": 2.86, "electronic_permittivity": 8.19, "refractive_index_at_589_nm": 3.8, "refractive_index_at_589_nm_by_polarisation": {"along a": 2.6, "along b": 3.91, "along c": 4.61}, "birefringence_at_long_wavelengths": 0.758, "birefringence_at_589_nm": 2.011, "abbe_number": null, "onset_of_direct_absorption_at_1_per_μm_eV": 1.55, "onset_above_band_gap_eV": 0.33, "onset_of_direct_absorption_at_10_per_μm_eV": 2.13, "direct_absorption_at_589_nm_per_μm": 9.0, "efficiency_of_an_ideal_solar_cell_0.5_μm_thick_by_direct_absorption_percent": 22.1}, "structure": {"cell": {"a": 8.014, "b": 8.788, "c": 3.946}, "sites": [["Pt", "2a", 0, 0, 0], ["I", "4j", 0, 0.2055, 0.5], ["Cl", "4g", 0.2924, 0, 0]], "relaxed_in": "r²SCAN+rVV10", "starting_structure": "a guess, made by putting other elements into another crystal's structure, and relaxing or resizing it with learned potentials"}, "ground_state": {"method": "r²SCAN+rVV10", "program": "dft", "energy_above_hull_meV_per_atom": 0, "magnetic_order": "none"}, "notes_on_the_results": {"notes": ["Every transition is moved up by 0.80 eV, which makes the least direct gap 1.39 eV, as in HSE06. The band gap in HSE06 is 1.22 eV, and without phonons nothing is absorbed between the two.", "The transition across r²SCAN+rVV10's least direct gap, at the zone-boundary point k = (0, 0, 0.5), is forbidden or nearly so: its Kane energy 2|p|²/m is under 0.01 eV. The first transition at that point whose mean Kane energy is 1 eV or more lies 2.57 eV higher.", "Some polarisation reaches 1 per μm at 1.51 eV, and at 1.93 eV all of them do, a spread of 0.42 eV. By axis, it is first reached at 1.51 eV along a, 1.93 eV along b and 1.84 eV along c.", "Up to 8 eV, the mean ε₂, smoothed by 0.1 eV, has peaks of 12 at 3.4 eV, 5.6 at 4.3 eV and 5.2 at 5.0 eV.", "Light of 589 nm lies above the direct gap, so the index there is the real part of a complex one, which we haven't tested and which can change fast with the wavelength. The mean index rises by 0.2320 from 656 to 486 nm, for an Abbe number of 12.1, which doesn't count, since the crystal absorbs at or near those wavelengths.", "Sunlight (AM1.5G) offers 38.8 mA/cm² above the band gap of 1.22 eV, of which a film 500 nm thick on a mirror, with no reflection at its front, absorbs 26.1 by direct transitions. With only the radiative loss of a perfect absorber with that gap, a film's efficiency would be 22.1%. That is as uncertain as the absorption near the edge.", "The shift exceeds the gap that it corrects, so the strength of the absorption near the edge is uncertain. Local fields would lower the index and the absorption most for light polarised perpendicular to its chains. If p, d or f levels of Pt and I form a band edge, spin–orbit coupling mixes them, which can brighten a weak or forbidden transition, though not one that parity forbids, and can shrink the spread between polarisations.", "Spin–orbit coupling, which is left out, narrows the least direct gap by 0.10 eV, and may move the onsets by as much.", "The remaining notes are on the crystal's structure and ground state.", "In r²SCAN+rVV10, a gap as narrow as this crystal's is often half the real one, or less."]}, "run_times": {"this_property": ["HSE06 single point with band energies (5 atoms, 147 k-points, bands at 6 k-points): 14 s on 16 vCPUs (AMD EPYC).", "r²SCAN+rVV10 single point with independent-particle optics (5 atoms, 252 k-points, 63-point k-mesh for the optics, 64 bands, k·p interpolation between the k-points): 25 s on 4 vCPUs (AMD EPYC).", "r²SCAN+rVV10 single point with independent-particle optics (5 atoms, 252 k-points, 1 k-point for the optics, 14 empty bands): 16 s on 4 vCPUs (Intel Xeon).", "Together these used 6.5 vCPU-minutes."]}}